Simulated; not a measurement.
{"formula": "BaAg2SnSeS3", "space_group": "P1", "property": "point defect", "of": {"defect": "K on Ba's site"}, "method": {"name": "HSE06 supercell at one k-point, with the atoms held where r²SCAN+rVV10 left them after a search in PBEsol, and corrected for its size", "program": "VASP 6.6.1, with our DFT code for the band gap and the permittivities, and pydefect 0.10.1 for the correction"}, "notes": ["Charges from +1 to −1 were calculated, in a supercell of 48 atoms whose images lie 10.9 Å apart. There, at one mean-value k-point, away from Γ, VASP relaxed eight defect structures with PBEsol, and then, with r²SCAN+rVV10, the best at each charge that the defect held. A relaxation stops, often at its first step in the second functional, once it is predicted to gain under 4 meV more in the first or 8 meV in the second, and that gain is counted. One that runs out of steps may have up to 50 meV left. The size correction (after Kumagai and Oba) uses a static permittivity of 10.1 to 14.6 by axis.", "Only the nearest neighbours are listed, so longer bonds may be left out.", "A shallow level's depth isn't the hybrid's own, since the model takes its mass and permittivity from the study in r²SCAN.", "The remaining notes are on the crystal's structure and ground state.", "r²SCAN+rVV10 puts Cu's and Ag's filled d levels too high, so such a compound's gap is typically 0.6 to 1.1 eV too narrow, and can close."], "caution": "Some of these results are doubtful; see the notes after them.", "structure": {"cell": {"a": 6.4, "b": 6.44, "c": 6.487, "alpha": 115.2, "beta": 111.86, "gamma": 101.19}, "sites": [["Ag", "1a", 0, 0, 0], ["Ag", "1a", 0.3861, 0.356, 1.0005], ["Ba", "1a", 0.7019, 0.1931, 0.512], ["Sn", "1a", 0.1956, 0.6853, 0.4907], ["Se", "1a", 0.2312, 0.7214, 0.9069], ["S", "1a", 0.1741, 0.0612, 0.5101], ["S", "1a", 0.5612, 0.6531, 0.4849], ["S", "1a", 0.8306, 0.3162, 0.105]], "relaxed_in": "r²SCAN+rVV10", "starting_structure": "a calculated one from the Open Quantum Materials Database"}, "values": {"host_band_gap_eV": 1.21, "stable_charges": [0, -1], "transition_levels": [{"charges": "0/-1", "above_valence_band_eV": 0.04, "below_conduction_band_eV": 1.17, "kind": "shallow acceptor"}]}, "ground_state": {"method": "r²SCAN+rVV10", "program": "our DFT code", "energy_above_hull_meV_per_atom": 4, "magnetic_order": "none"}, "notes_on_the_results": {"notes": ["VASP then ran HSE06 on two of the defect's structures and on the perfect cell, with the atoms held. Those are the states that were stable in r²SCAN or might become so, and the hybrid hasn't tested any other charge. The valence-band top is the perfect cell's highest level, moved by r²SCAN's step from its k-point to the true top, and the gap of 1.2 eV is HSE06's by our DFT code. These values leave out spin–orbit coupling, which hardly changes the ground state's gap.", "As the Fermi level rises through the gap, the defect's charge goes from 0 to −1. (0/−1) is shallow: no deeper state of its hole was found, and a hydrogen-like model with a calculated band mass of 0.44 free-electron masses binds it by roughly 0.042 eV. No positive state was found to be stable in the gap.", "Counting from the valence-band top, the study from r²SCAN+rVV10's energies, in the same gap, has (0/−1) shallow, about 0.042 eV from the valence-band top by a hydrogen-like model.", "At a charge of −1, it has 6 S at 3.32 to 3.48 Å, 2 Se at 3.33 to 3.36 Å, 4 Ag at 3.81 to 3.95 Å and 1 Sn at 4.04 Å, where Ba had 6 S at 3.30 to 3.38 Å, 2 Se at 3.35 Å, 4 Ag at 3.87 to 4.00 Å and 1 Sn at 4.05 Å.", "In HSE06 some of the charge is in a band at a charge of 0, so that state is left out.", "These further numbers aren't settled. A state at a charge of 0 isn't counted, since some of the charge is in a band. If it is counted, then by HSE06's own states, at 0 and −1, (0/−1) lies 0.55 eV inside the valence band. The energy of so spread a hole depends on the cell. At its one k-point, the perfect crystal's highest filled level lies 0.78 eV below the valence-band top, and the hole gains up to 0.11 eV by exchange with itself."], "on_the_method": {"known_error": "Only two deep acceptors' levels were checked, which were 0.06 and 0.13 eV deeper than measured."}}, "run_times": {"this_property": ["Our DFT code, r²SCAN single point (8 atoms, 4×4×4 k-mesh): 13 s on 4 vCPUs (AMD EPYC).", "Our DFT code, r²SCAN single point (8 atoms, 6×6×6 k-mesh): 13 s on 16 vCPUs (AMD EPYC).", "Our DFT code, r²SCAN single point with band energies (8 atoms, 5×5×5 k-mesh, bands at 373 k-points): 24 s on 16 vCPUs (AMD EPYC).", "Our DFT code, r²SCAN single point with band energies, 2 runs (8 atoms, 5×5×5 k-mesh): 21 s (bands at 15 k-points) and 25 s (bands at 30 k-points) on 4 vCPUs (AMD EPYC).", "Our DFT code, HSE06 single point with band energies (8 atoms, 100 k-points, bands at 2 k-points): 5.1 min on 16 vCPUs (AMD EPYC).", "Our DFT code, r²SCAN single point with band energies (8 atoms, 5×5×5 k-mesh, bands at 4 k-points): 26 s on 4 vCPUs (AMD EPYC).", "Our DFT code, r²SCAN DFPT Γ-point phonons, permittivity and Born charges with their ground state (8 atoms, 5×5×5 k-mesh, further k-points of its own for the field's response): 73 s on 16 vCPUs (AMD EPYC).", "pydefect, finite-size charge corrections, 8 runs: 2 to 3 s each on 4 vCPUs (AMD EPYC), summing to 17 s.", "Its runs, timed or not, include those on the perfect crystal, and the semilocal search for the defect's structures."]}}